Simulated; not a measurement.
{"formula": "GaV4S8", "space_group": "F-43m", "property": "surface energy and work function", "of": {"face": "(1 0 0)", "termination": "4 S, with 2 V at 0.25 Å beneath it as cut"}, "method": {"name": "r²SCAN on a slab", "program": "dft", "known_error": "In our r²SCAN tests on four faces of Fe and Ni, work functions were 0.25 to 1.0 eV too low, and Fe's mean surface energy matched measurement; other magnets' are untested."}, "notes": ["Those differ slightly, which adds to the error of any difference between the runs, and can by itself fail a check.", "The slab was started in the crystal's magnetic order, and no other was tried at the face.", "The surface stress is rough: in our test on one face of a metal, it went from 0.8 to 1.9 N/m with the mesh and the thickness.", "The moments are sizes, for each element's outermost atoms, however deep those lie. Each is within a sphere whose radius is about 0.4 of its atom's shortest bond, so a change in that bond at the face changes the value by that alone.", "The cut breaks 8.5 V–S (2.54 Å) bonds per nm², for the two new faces together.", "The slab is bare and stoichiometric. A learned potential (PET-OMat) chose its cut and starting positions, from which r²SCAN relaxed it. A reconstruction may have been missed, and no other thickness was tried.", "The remaining notes are on the crystal's structure and ground state.", "Without a U, r²SCAN can turn an insulating sulfide or selenide with moments into a metal, as r²SCAN did GaV₄S₈ in our tests, though most such metals had no gap in HSE06 either.", "r²SCAN can give a metal moments that are too large, or that the real one lacks, and can choose the wrong order."], "caution": "Some of these results are doubtful; see the notes after them.", "structure": {"cell": {"a": 9.703}, "sites": [["Ga", "4a", 0, 0, 0], ["V", "16e", 0.3938, 0.3938, 0.3938], ["S", "16e", 0.1357, 0.1357, 0.1357], ["S", "16e", 0.6284, 0.6284, 0.6284]], "relaxed_in": "r²SCAN", "starting_structure": "a measured one from the Crystallography Open Database", "slab": {"atoms": 39, "thickness_A": 14.6, "surface_cell": {"a": 6.86, "b": 6.86, "gamma": 90.0}}}, "values": {"surface_energy_J_per_m2": 0.37, "work_function_eV": 5.04, "tensile_surface_stress_averaged_over_directions_N_per_m": 1.3, "outer_atoms_move_out_from_slab_middle_A": {"S": 0.05}, "moment_within_spheres_of_topmost_atoms_μB": {"V": 0.82}, "their_moment_within_spheres_in_the_crystal_μB": {"V": 1.15}}, "ground_state": {"method": "r²SCAN", "program": "dft", "energy_above_hull_meV_per_atom": 0, "magnetic_order": "ferromagnetic"}, "notes_on_the_results": {"notes": ["The atoms of so soft a crystal can stay where the learned potential left them, with forces under the limit, so the outer atoms' moves are unsure.", "The remaining notes are on the crystal's structure and ground state.", "The V ions lie on a symmetry axis and, by a rough count from the net moment, may have their d level partly filled, and no run started from a Jahn–Teller distortion that alternates from ion to ion. So r²SCAN could have missed a gap that needs such a distortion, or an order of the orbitals or charges."]}, "run_times": {"this_property": ["The learned potential PET-OMat, first guess at the structure, which DFT may not use (13 atoms): 12 s on 4 vCPUs (AMD EPYC).", "The learned potential PET-OMat, screening and relaxations of candidate slabs, 3 runs (at most 96 atoms): from 65 s (1 face) to 2.8 min (8 faces) on 16 vCPUs, summing to 5.4 min.", "r²SCAN relaxation in a fixed cell (39 atoms, 36 k-points, spin-polarised, cell with vacuum, 6 steps): 58 s on 16 vCPUs (AMD EPYC).", "r²SCAN single point, 6 runs (spin-polarised): from 45 s (39 atoms, 64 k-points, cell with vacuum) to 2.5 min (13 atoms, 912 k-points) on 16 vCPUs (AMD EPYC), summing to 8.6 min.", "r²SCAN relaxation in a fixed cell, 2 runs (spin-polarised, cell with vacuum): 2.8 min (26 atoms, 36 k-points, 5 steps) and 29 min (39 atoms, 24 k-points, 9 steps) on 16 vCPUs (AMD EPYC).", "Together these used 12 vCPU-hours.", "These runs were for 3 cuts of its faces together."]}}